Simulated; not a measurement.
{"material": "amorphous Ta₇₉Cu₁₅Ti₆", "nominal_atomic_percent": {"Cu": 15.0, "Ta": 79.0, "Ti": 6.0}, "how_its_cells_were_made": "The learned potential PET-MAD-S 1.6 cooled 6 melts of about 100 atoms (starting temperature 2600 to 3000 K) at 20 to 68 K/ps, with its pressure corrected to DFT's, to 45% of their starting temperature, and then to 300 K in a few ps. VASP, in r²SCAN at one k-point, without spin, then relaxed each glass's atoms and volume at 0 K. So fast a quench leaves more disorder than a real glass has, and the composition may really crystallise or unmix.", "cell": "Number 1 of 5. One cell's values scatter about the glass's.", "atoms_in_the_cell": {"Cu": 15, "Ta": 79, "Ti": 6}, "structure": {"method": "A learned potential's quench, relaxed in r²SCAN by VASP.", "cubic_cell_side_angstrom": 12.042, "positions_angstrom": {"Cu": [[2.52, 11.68, 3.72], [4.72, 10.52, 7.84], [3.16, 9.89, 0.92], [5.03, 3.0, 9.08], [1.48, 6.79, 5.16], [9.43, 4.87, 9.99], [11.3, 11.39, 2.07], [1.77, 11.95, 1.52], [0.3, 10.48, 0.06], [1.21, 11.05, 9.86], [5.59, 11.34, 9.86], [1.22, 9.82, 2.44], [7.25, 10.28, 7.98], [10.15, 10.29, 5.86], [11.79, 11.12, 7.57]], "Ta": [[5.58, 4.44, 4.46], [4.24, 7.39, 0.91], [5.48, 8.17, 8.65], [9.31, 0.59, 3.52], [0.52, 1.14, 11.63], [8.14, 7.58, 8.91], [7.87, 9.83, 10.51], [4.19, 2.32, 6.48], [7.49, 3.36, 11.8], [9.97, 1.64, 1.04], [8.24, 5.13, 4.85], [8.07, 3.25, 2.81], [4.5, 9.45, 3.07], [9.05, 7.77, 5.97], [6.34, 0.75, 7.57], [0.12, 8.43, 6.64], [5.8, 10.6, 0.3], [5.27, 1.61, 11.39], [6.78, 5.68, 1.63], [0.41, 1.33, 8.7], [3.47, 0.75, 8.72], [11.75, 6.07, 2.06], [2.82, 2.48, 1.17], [6.54, 5.38, 9.56], [7.22, 0.95, 1.43], [8.69, 2.37, 5.93], [2.15, 7.42, 2.67], [6.06, 7.61, 11.14], [6.85, 7.64, 3.89], [6.36, 1.54, 4.36], [0.29, 4.01, 9.98], [2.19, 3.38, 8.08], [10.17, 2.28, 10.41], [9.27, 6.7, 2.93], [4.77, 4.72, 11.72], [9.73, 4.56, 0.8], [7.91, 11.49, 5.68], [9.29, 0.58, 8.14], [5.49, 3.02, 1.93], [10.41, 8.73, 10.85], [6.78, 10.84, 3.17], [3.4, 2.32, 3.91], [2.73, 2.95, 10.62], [7.52, 8.58, 1.35], [3.07, 7.78, 7.35], [1.37, 4.33, 3.23], [3.57, 9.3, 10.24], [4.29, 5.28, 7.8], [11.07, 5.65, 5.54], [0.82, 8.47, 9.29], [6.38, 6.65, 6.58], [0.69, 3.16, 5.69], [7.83, 2.83, 9.02], [1.46, 8.16, 12.02], [11.67, 6.33, 11.14], [9.03, 10.93, 0.84], [10.72, 3.46, 7.71], [4.51, 11.72, 5.33], [2.44, 9.34, 4.96], [10.63, 3.44, 3.69], [0.46, 1.46, 3.18], [1.79, 0.69, 6.1], [4.21, 7.1, 4.59], [10.69, 6.77, 8.38], [2.26, 10.44, 7.54], [10.63, 11.47, 10.35], [9.18, 9.62, 3.53], [10.86, 8.65, 1.46], [9.9, 9.58, 8.27], [2.09, 5.34, 0.46], [11.59, 8.22, 4.01], [4.52, 0.25, 2.14], [6.51, 3.72, 6.89], [0.13, 3.4, 0.86], [2.94, 4.79, 5.51], [3.13, 11.9, 11.39], [0.15, 10.92, 4.61], [5.73, 9.3, 5.8], [3.01, 6.46, 10.06]], "Ti": [[3.93, 5.1, 2.52], [8.71, 6.71, 11.69], [1.03, 5.81, 7.78], [8.66, 5.23, 7.5], [7.86, 0.58, 10.66], [11.01, 0.98, 5.85]]}}, "density": {"method": "The volume that VASP's r²SCAN gave after the learned potential's quench.", "known_error": "Against 31 measured amorphous metals it was 3% high on average, and its root-mean-square error in a change was 9%.", "g_per_cm3": 14.8}, "resistivity": {"method": "Calculated by the Kubo–Greenwood formula, in r²SCAN without spin, by our plane-wave PAW DFT code, at 500 eV on a shifted 3×3×3 mesh. The formula's delta function is broadened to a half-width of 0.1 eV at 1/e of its height. The conductivity is averaged over the axes. The structure is VASP's relaxed one, with no thermal motion, so the temperature enters only by the Fermi function. Spin–orbit coupling, localisation beyond the cell, and a real sample's impurities, voids and surfaces are left out.", "known_error": "It narrowly missed our bar on 93 measured amorphous metals with under 40% of Mn, Fe and Co. It was about 10% low on average, and the root-mean-square error of the logarithm was 26% (32% among films), against 53% for one constant. By a split made afterwards, the 71 that are based on transition metals give 21% against 28%, with 83% of clearly different pairs in the right order, where our bar is 85%. All ten that measure over 300 µΩ cm came out at 0.4 to 0.7 of that. Only one of the 93 held nitrogen, and none was a boride or phosphide of an early transition metal.", "cautions": ["Some of these results are doubtful; see the notes after them."], "at_300_k_microohm_cm": 155.0, "at_other_broadenings_microohm_cm": {"0.05 eV": 164.0, "0.2 eV": 148.0, "0.4 eV": 139.0}, "notes_on_the_results": {"cautions": ["In this cell, Bragg reflections are stronger than in most of our glasses, and such partial order can lower the resistivity.", "In this cell, the program found no broadening at which the conductivity is level at 300 K.", "Among the checked alloys that were calculated at 100 to 200 µΩ cm, one constant did as well as this method (22%), so a small difference from another such alloy may not be real."]}}, "density_of_states": {"method": "Our sums over the same levels, in r²SCAN without spin, by our plane-wave PAW DFT code, each broadened by exp(−x²/s²) with s = 0.15 eV, and counting both spins.", "known_error": "It wasn't checked against measurements. A measured Sommerfeld coefficient is larger than the bare one, by the electrons' coupling to vibrations and spins.", "at_the_fermi_level_per_ev_and_atom": 0.8}, "run_times": ["r²SCAN ground state and Kubo–Greenwood sums in our DFT code (100 atoms): 464 s on 16 vCPUs (AMD EPYC)."]}